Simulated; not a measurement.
{"step": "Pt(CH2CHCH2)2* + H* → Pt(CH2CHCH2)* + CH3CHCH2*", "covered_by": "H*, 4 in the cell, or 2.5 a nm²", "face": "PtSi(011)", "about": "Part of a network of reactions for the thermal atomic layer deposition of PtSi on itself. The slab was cut from the crystal at rev-vdW-DF2's lattice (a = 5.657, b = 3.626, c = 5.967 Å), and is 8.2 Å thick, with its lowest 50% of atoms held and Si outermost. In rev-vdW-DF2 it had the lowest surface energy of 37 endings of 9 low-index faces that aren't polar, each in its smallest cell, at chemical potentials midway between those of the film's equilibria with its two neighbouring solids. In rev-vdW-DF2's tests of this slab with Cl, CO and an adatom, a finer k-mesh than the energies' moved an energy of adsorption by up to 0.02 eV (1.4%), and more held layers by 0.11 eV (9.7%), where the percentages are of those energies' mean size.", "method": "Plane-wave PAW DFT in our DFT code. rev-vdW-DF2 made the structures and vibrations, from starts that learned potentials proposed, and r²SCAN+rVV10, optB88-vdW and RPBE are single points on those structures. optB88-vdW is close kin to rev-vdW-DF2, so their agreement shows little. RPBE has no dispersion, so it binds large fragments too weakly, to the slab and to each other. A star marks what is adsorbed. Energies are electronic, with no zero-point energy unless they say so. PET-MAD ran with D3 dispersion. The slab is Pt48Si48, with its lowest 48 atoms held, in a cell of 1.58 nm² by 25 Å, with a dipole correction. Its k-mesh is 2×2 shifted for structures and 2×2 shifted for energies, which are extrapolated from a Gaussian smearing of 0.2 eV. Each energy had a search for lower electronic states. rev-vdW-DF2's also tested for a magnet, and the other methods have spin only where it found one. In a bond or a structure the slab's atoms are marked (s) and the layer's (l), and z is from the slab's highest atom under the layer alone. Atoms count as bonded within 1.22 times the sum of their covalent radii plus 0.1 Å, and hollows of different stacking aren't told apart. Wavenumbers are with the slab held still, so by the reduced mass the stretch of a bond to one of its atoms is too low, by up to about half where that atom is much the lighter. The layer is held still too, so the stretch of a heavy atom's bond to one of its light atoms can be several times too low. The layer's copies are spectators, and whatever the equation names is added to them. Every structure has that same count, which stay whole on the slab but are arranged anew, and its energy is taken against the layer alone, as its own search arranged it, which needn't be the lowest way. What is added can squeeze the spectators into the rest of a small cell, which can cost more than on a wide face at this coverage. Only a metal atom that is added, bare or in a complex, may bond to spectators, and not if one of its ligands is their like. Any other bond to one counts as another species, and so as another step. Whether such a layer would form, or last at a process's temperature, isn't tested here. Each reactant and product is at its lowest found, in a cell of its own with the whole layer. But Pt(CH2CHCH2)2* was sought by landing the free molecule, so a lower form may lie behind a barrier. A path may pass through such a form, and the values still count from the given one.", "the_layer_alone_in_rev-vdW-DF2": {"copies_by_their_bonds": {"H to 1 Si": 4}}, "search": "The learned potential PET-MAD began 64 scans, tried tops in 128 further arrangements of the spectators, and refined the lowest. DFT tried 2 of its lowest paths, and a lower one may exist. Moves between sites, of the spectators too, are taken to be faster than the step.", "known_errors": ["Against 15 barriers of small molecules on Ru, Rh, Ir and NiAl, derived from measurements (three are those of functionals that match molecular beams, one of them RPBE), the mean absolute error was 0.41 eV (46% of the mean size) in rev-vdW-DF2, 0.50 (55%) in r²SCAN+rVV10, 0.35 (39%) in optB88-vdW and 0.16 (18%) in RPBE. On average rev-vdW-DF2 put the 7 from the gas 0.56 eV (77%) too low, the 5 splittings on the surface 0.29 eV (31%) too low and the 3 recombinations 0.28 eV (22%) too high. In rev-vdW-DF2, 29 differences between them of over 0.2 eV (0.87 on average) were 58% off, and 86% had the right sign. So rev-vdW-DF2 missed our pass mark (0.2 eV and 25%, with differences under 50% off and 85% right in sign). RPBE met it. Trends between faces are barely tested. No measured case had a halogen, a precursor or a large ligand, or was on Mo or a silicide.", "In all 26 whole reactions that were checked against tabulated enthalpies (of metal halides, carbonyls and RuO₄), all four methods put the way from the gaseous precursor to the film too far uphill, by a mean 1.6 to 1.9 eV a molecule (47% to 57% of the mean size). Their spread doesn't show this error, and how it's shared among the steps is unknown.", "That check is of clean faces. Among spectators only two values were checked, water's binding among O on Ru and CO's barrier to burning among O on Rh (with 0.44 of a layer, against the measured 0.5), and the mean absolute error was 0.18 eV (20% of the mean size) in rev-vdW-DF2, 0.33 (37%) in r²SCAN+rVV10, 0.18 (21%) in optB88-vdW and 0.27 (30%) in RPBE. These are too few for a pass.", "A lower arrangement may exist. A fragment that is no step's reactant has seldom had such a start.", "Of 161 random states and tops on covered faces, a search twice as long from another seed found one lower by over 0.1 eV for 29 (18%), by 1.12 eV at most, and only a higher one for 25. It found one for 1 of the 2 that had none.", "In 14 random cases with no spin in the narrower cells, VASP's r²SCAN+rVV10 gave the saddles' heights over their two ends within 0.008 eV of this program's on average (1.0% of their mean size), and 0.04 eV at worst."], "outcome": "The top is a saddle that was converged on DFT's forces, with a negative curvature along its mode. DFT relaxations from its two sides gave the structures before and after it. Those could stop at 0.05 eV/Å, so either may be a shelf and no true minimum. It's the highest point of a path of several stages, not all of which DFT followed.", "top_above_the_reactants_eV": {"covered": {"rev-vdW-DF2": 1.79, "r²SCAN+rVV10": 1.98, "optB88-vdW": 1.79, "RPBE": 1.87, "range": "0.19 eV, 10% of their mean size (0.19 eV without RPBE)"}, "clean": {"r²SCAN+rVV10": 2.05, "optB88-vdW": 1.9, "RPBE": 1.94}}, "rates": {"about": "By transition-state theory, at kT/h over the highest in free energy of the top and the two sides, with no tunnelling, diffusion or count of equivalent paths. Where two fragments meet, a constant is per site, and is to be multiplied by both coverages. The adsorbate's atoms vibrate harmonically on a rigid slab, with imaginary modes and those under 50 cm⁻¹ raised to that, which understates the entropy of what is loosely bound. They leave out the layer's own vibrations and the entropy of its arrangements. The products apart have no energy here, so no rise to them is counted.", "°C": [200, 300, 400], "forward": {"rev-vdW-DF2_zero_point_change_to_the_top_eV": -0.11, "rev-vdW-DF2_prefactor_over_the_top_at_300_°C_per_s": "9.3e+12", "log10_rate_constant_per_s": {"rev-vdW-DF2": [-4.9, -1.7, 0.5], "r²SCAN+rVV10": [-6.9, -3.4, -0.9], "optB88-vdW": [-4.9, -1.7, 0.5], "RPBE": [-5.8, -2.5, -0.1], "range": [2.0, 1.7, 1.4], "range_without_RPBE": [2.0, 1.7, 1.4]}}}, "in_rev-vdW-DF2": {"apart": {"Pt(CH2CHCH2)2*": "Pt to 2 Pt and 1 Si; C to 1 Si (×2)", "H*": "H to 1 Si"}, "along_the_path": {"before": {"eV_against_the_top_on_the_structures_mesh": -1.69, "parting_Pt1–C13_Å": 2.48, "forming_C15–H18_Å": 3.09, "bonded": "Pt to 2 Pt and 1 Si; C to 1 Si (×2); H to 1 Si"}, "top": {"eV_against_the_top_on_the_structures_mesh": 0.0, "parting_Pt1–C13_Å": 2.3, "forming_C15–H18_Å": 1.51, "bonded": "Pt to 2 Pt and 1 Si; C to 1 Si (×2); H to 1 Si"}, "after": {"eV_against_the_top_on_the_structures_mesh": -1.15, "parting_Pt1–C13_Å": 2.2, "forming_C15–H18_Å": 1.1, "bonded": "Pt to 2 Pt and 1 Si; C to 1 Si (×2)"}}, "at_the_top": {"bonds_to_the_slab_Å": {"Pt1–Si(s)": [2.3], "Pt1–Pt(s)": [2.88, 2.9], "C7–Si(s)": [1.92], "C10–Si(s)": [1.93], "H18–Si(s)": [1.75]}, "own_bonds_Å": {"Pt1–C2": 2.14, "Pt1–C5": 2.24, "C2–C5": 1.42, "C5–C7": 1.5, "Pt1–C13": 2.3, "C10–C13": 1.54, "C13–C15": 1.43}, "bader_charge_e": -1.72, "bader_charges_e": {"Pt1": -0.3, "C2": -0.09, "C5": -0.04, "C7": -0.61, "C10": -0.62, "C13": -0.08, "C15": -0.06}, "work_function_eV": {"the_layer_alone": 4.96, "with_it": 4.28}, "wavenumbers_cm-1": "1303i 53 69 100 122 130 155 160 211 240 252 317 330 373 398 429 492 578 587 673 703 753 790 875 884 890 924 946 1005 1017 1098 1102 1122 1159 1167 1203 1214 1286 1321 1354 1368 1385 1420 1459 2861 2906 2944 2975 2975 2989 3000 3039 3068 3088", "to_the_nearest_spectators_Å": ["H12–H(l) 2.73", "H8–H(l) 3.17", "H11–H(l) 3.62"], "structure_Å": "Pt1 0.00 0.00 1.42; C2 -0.35 -0.95 3.31; H3 -1.39 -0.76 3.62; H4 0.42 -0.66 4.03; C5 -0.10 -2.01 2.40; H6 0.91 -2.44 2.41; C7 -1.15 -2.91 1.83; H8 -1.13 -3.89 2.34; H9 -2.16 -2.49 1.96; C10 -2.34 2.17 1.82; H11 -2.93 1.39 2.34; H12 -2.69 3.14 2.23; C13 -0.86 1.97 2.23; H14 -0.84 1.54 3.24; C15 0.15 2.98 2.10; H16 0.75 3.17 3.00; H17 -0.07 3.87 1.49; H18 1.43 2.74 1.34; Pt(s) -0.74 -1.07 -1.16; Pt(s) 0.73 1.36 -1.01; Si(s) 1.61 -0.79 -0.01; Si(s) -0.91 -3.28 -0.04; Si(s) -3.05 2.24 0.03; Si(s) 2.61 2.65 0.05; H(l) -2.28 5.71 1.43; H(l) -1.83 -6.86 1.46; H(l) -6.04 -0.23 1.46"}}, "doubts": ["Some of these results are doubtful; see the notes after them."], "notes_on_the_results": {"doubts": ["Past the top the new bond has formed, but the products are still joined. DFT didn't follow the rest of the way, so the barrier may be too low.", "On the clean face, past the top the new bond has formed, but the products are still joined. DFT didn't follow the rest of the way, so the barrier may be too low."]}, "run_times": ["a search for a fragment's layers with the learned potential PET-MAD (133 atoms): 5,691 s on 16 vCPUs (AMD EPYC).", "anneals by molecular dynamics, and relaxations with a learned potential, and not DFT (100 atoms): 104 s on one shared H100.", "relaxations with a learned potential, and not DFT (100 atoms): 1 s on one shared H100.", "rev-vdW-DF2 relaxation of a slab in our DFT code, 4 runs (100 atoms): 81 to 150 s each on 16 vCPUs (AMD EPYC).", "rev-vdW-DF2 single point on a slab in our DFT code, with a search for lower electronic states, 4 runs (100 to 118 atoms): 39 to 384 s each on 16 vCPUs (AMD EPYC).", "a search for a fragment's poses with the learned potential PET-MAD (113 atoms): 1,345 s on 16 vCPUs (AMD EPYC).", "a search for a step's saddles with the learned potential PET-MAD, 2 runs (114 to 118 atoms): 2,213 to 5,853 s each on 16 vCPUs (AMD EPYC).", "a search for a fragment's poses among spectators with the learned potential PET-MAD (117 atoms): 805 s on 16 vCPUs (AMD EPYC).", "rev-vdW-DF2 search for a saddle and its ends in our DFT code, with the learned potential PET-MAD choosing the steps (118 atoms): 2,529 s on 16 vCPUs (Intel Xeon).", "r²SCAN+rVV10 single point on a slab in our DFT code, with a search for lower electronic states, 2 runs (100 to 118 atoms): 139 to 160 s each on 16 vCPUs (AMD EPYC).", "optB88-vdW single point on a slab in our DFT code, with a search for lower electronic states, 2 runs (100 to 118 atoms): 55 to 70 s each on 16 vCPUs (AMD EPYC, Intel Xeon).", "RPBE single point on a slab in our DFT code, with a search for lower electronic states, 2 runs (100 to 118 atoms): 32 to 44 s each on 16 vCPUs (AMD EPYC, Intel Xeon).", "rev-vdW-DF2 force constants of an adsorbate by finite differences in our DFT code, 3 runs (118 atoms): 1,218 to 2,599 s each on 16 vCPUs (AMD EPYC, Intel Xeon)."]}